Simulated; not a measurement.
{"formula": "Ag3PuBr2F6", "space_group": "C2/m", "property": "magnetic ordering temperature, exchange couplings and magnons", "method": {"name": "r²SCAN+U (U = 1 eV on Pu) fit to collinear orders' energies, with a classical Monte Carlo", "program": "The DFT code and UppASD 6.0.2", "known_error": "Our tests had too few crystals with such spins to give its error."}, "notes": ["These values belong to the calculated collinear order, which may well not be the real one, and another order would have others.", "The couplings are from the energies of collinear orders, with the relaxed crystal held. 10 runs were made, in cells of up to 24 atoms. The k-meshes have 80 to 96 points.", "The Curie–Weiss temperature is much rougher than an ordering temperature, and can have the wrong sign where couplings compete.", "With the same couplings, quantum spins S would have mean-field and Curie–Weiss temperatures (S + 1)/S times as large as these classical ones.", "With a U the couplings and magnons may still be too strong. Classical spins order too low, which can hide that in the temperature.", "The remaining notes are on the crystal's structure and ground state.", "The ground state's two gaps alone don't show whether spin–orbit coupling has inverted the bands.", "r²SCAN+U can choose the wrong magnetic order, or give one to a crystal that really has none."], "caution": "The crystal's structure or ground state is in some doubt; see the notes after the results.", "structure": {"cell": {"a": 14.068, "b": 7.122, "c": 4.794, "beta": 90.83}, "sites": [["Ag", "2a", 0, 0, 0], ["Ag", "4f", 0.25, 0.25, 0.5], ["Pu", "2d", 0, 0.5, 0.5], ["Br", "4i", 0.1838, 0, 0.1624], ["F", "4i", 0.375, 0, 0.7225], ["F", "8j", 0.0579, 0.2871, 0.7466]], "relaxed_in": "r²SCAN+U (U = 1 eV on Pu)", "starting_structure": "a calculated one from the Alexandria database"}, "values": {"curie_temperature_K": null}, "ground_state": {"method": "r²SCAN+U", "program": "dft", "energy_above_hull_meV_per_atom": 94, "magnetic_order": "ferromagnetic", "kind_of_order_is_decided_in_this_method": false}, "notes_on_the_results": {"notes": ["Because of the f moments of Pu, none of the figures below is given as a value.", "They are fitted to E = −Σ J e·e over pairs of unit vectors, so a positive J favours parallel spins. There are 5 couplings, out to 9.2 Å, which take in those of longer bonds. They have as many terms as there are energies, so nothing tests the fit. The spins are Pu 3.0 μB, by the orders' net moments. In this method it is a metal, whose couplings can reach much further than these cells show, so the fit is rougher than an insulator's. Spin–orbit coupling is left out, and the functional describes the f moments of Pu badly, so what follows may be far from the truth.", "The chief couplings in meV, each with the first atom's number of such neighbours: Pu–Pu +0.28 (2 at 4.79 Å), +0.23 (2 at 7.12 Å), +0.04 (4 at 7.88 Å), +0.02 (4 at 8.58 Å), −0.03 (4 at 9.17 Å).", "All of one atom's couplings add up to: Pu +1.15 meV.", "In the model this order is stable against every small turn, so no spiral, canting or other order lies lower.", "In a classical Monte Carlo (UppASD) it orders at 2.7 K, against 4.4 K in mean field. The Curie–Weiss temperature is +4.4 K.", "Magnons, by UppASD's linear spin-wave theory without anisotropy: their band is 1.4 meV wide, and the stiffness D of ħω = Dq² is 2.8 meV Å², the geometric mean of three principal values that run from 0.53 to 9.2. That is an exchange stiffness A of 0.01 pJ/m. The higher magnons would be broadened by the electrons' spin flips.", "The remaining notes are on the crystal's structure and ground state.", "The ground state's moments on plutonium are the spins alone, without the orbital moments that spin–orbit coupling brings. The real moments on plutonium, and their order, may be quite different, or they may vanish.", "The magnetic order is undecided, since the lowest states are too close to rank with confidence."]}, "run_times": {"this_property": ["r²SCAN+U single point, 10 runs (24 atoms, spin-polarised): from 67 s (80 k-points) to 4.2 min (96 k-points) on 16 vCPUs (Intel Xeon), summing to 21 min.", "UppASD, classical Heisenberg Monte Carlo temperature scan with the model's ground state and spin waves (1 spin and 8 couplings per cell, supercells of some thousands of spins): 36 s on 16 vCPUs (AMD EPYC).", "Together these used 5.9 vCPU-hours."]}}